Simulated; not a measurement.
{"series": "AlCl* + H* → Al* + HCl*, on the clean faces of conductors", "what_changes": "the face", "about": "These values are gathered from the members' own records, and the series may have further members that aren't given here. A pair of members is compared in the methods that have both. The methods disagree on it if two put it in opposite orders, each by more than any stated margin, and it's otherwise too close to tell if one is within that margin. Signs are counted likewise. A percentage is null where the mean size is within the margin. Agreement between methods doesn't show that they're right.", "quantities": [{"quantity": "the reaction's energy, in eV", "methods_and_checks": ["Plane-wave PAW DFT. rev-vdW-DF2 made the structures and vibrations, from starts that learned potentials proposed, and r²SCAN+rVV10, optB88-vdW and RPBE are single points on those structures. optB88-vdW is close kin to rev-vdW-DF2, so their agreement shows little, and RPBE has no dispersion, so it binds large fragments too weakly. A star marks what is adsorbed. Each fragment is alone in its cell on a clean face, where a film that grows is crowded and rough. Energies are electronic, with no zero-point energy unless they say so. Against 9 binding energies of H, O and small molecules on Ru, Rh and Ir, derived from measurements, the mean absolute error was 0.33 eV (29% of the mean size) in rev-vdW-DF2, 0.49 (43%) in r²SCAN+rVV10, 0.33 (29%) in optB88-vdW and 0.29 (25%) in RPBE. In rev-vdW-DF2, all of them were too strong. RPBE's error is mostly that of NH₃ and two alkanes, which it binds too weakly or not at all. In rev-vdW-DF2, 7 differences between them of over 0.2 eV (0.61 on average) were 25% off, and 100% had the right sign. So rev-vdW-DF2 missed our pass mark (0.2 eV and 25%, with differences under 50% off and 85% right in sign). Trends between faces are barely tested. No measured case had a halogen, a precursor or a large ligand, or was on Mo or a compound. In all 26 whole reactions that were checked against tabulated enthalpies (of metal halides, carbonyls and RuO₄), all four methods put the way from the gaseous precursor to the film too far uphill, by a mean 1.6 to 1.9 eV a molecule (47% to 57% of the mean size). Their spread doesn't show this error, and how it's shared among the steps is unknown."], "members": [{"member": "Al₃Sc(111)", "rev-vdW-DF2": 1.73, "r²SCAN+rVV10": 1.9, "optB88-vdW": 1.78, "RPBE": 1.85}, {"member": "Al₃Ta(110)", "rev-vdW-DF2": 1.0, "r²SCAN+rVV10": 1.1, "optB88-vdW": 1.08, "RPBE": 0.88}, {"member": "Al₃Ti(110)", "rev-vdW-DF2": 1.61, "r²SCAN+rVV10": 1.76, "optB88-vdW": 1.64, "RPBE": 1.42}, {"member": "Co(0001)", "rev-vdW-DF2": 2.26, "r²SCAN+rVV10": 2.66, "optB88-vdW": 2.26, "RPBE": 2.5}, {"member": "CoAl(110)", "rev-vdW-DF2": 2.52, "r²SCAN+rVV10": 2.82, "optB88-vdW": 2.51, "RPBE": 2.55}, {"member": "Cu(111)", "rev-vdW-DF2": 1.99, "r²SCAN+rVV10": 2.31, "optB88-vdW": 1.98, "RPBE": 2.06}, {"member": "D0₂₃-ZrAl₃(110)", "rev-vdW-DF2": 1.5, "r²SCAN+rVV10": 1.69, "optB88-vdW": 1.55, "RPBE": 1.42}, {"member": "Ir(111)", "rev-vdW-DF2": 2.15, "r²SCAN+rVV10": 2.35, "optB88-vdW": 2.2, "RPBE": 2.46}, {"member": "IrAl(110)", "rev-vdW-DF2": 2.41, "r²SCAN+rVV10": 2.7, "optB88-vdW": 2.41, "RPBE": 2.47}, {"member": "Mo(110)", "rev-vdW-DF2": 2.13, "r²SCAN+rVV10": 2.33, "optB88-vdW": 2.16}, {"member": "Mo(321)", "rev-vdW-DF2": 2.3, "r²SCAN+rVV10": 2.51, "optB88-vdW": 2.33, "RPBE": 2.27}, {"member": "Ni(111)", "rev-vdW-DF2": 2.23, "r²SCAN+rVV10": 2.43, "optB88-vdW": 2.21, "RPBE": 2.42}, {"member": "NiAl(110)", "rev-vdW-DF2": 2.2, "r²SCAN+rVV10": 2.6, "optB88-vdW": 2.16, "RPBE": 2.19}, {"member": "Ni₂Al₃(10-11)", "rev-vdW-DF2": 1.89, "r²SCAN+rVV10": 2.03, "optB88-vdW": 2.0, "RPBE": 2.02}, {"member": "Rh(111)", "rev-vdW-DF2": 2.03, "r²SCAN+rVV10": 2.21, "optB88-vdW": 2.03, "RPBE": 2.31}, {"member": "RhAl(110)", "rev-vdW-DF2": 2.29, "r²SCAN+rVV10": 2.58, "optB88-vdW": 2.27}, {"member": "Ru(0001)", "rev-vdW-DF2": 2.1, "r²SCAN+rVV10": 2.27, "optB88-vdW": 2.11, "RPBE": 2.38}, {"member": "RuAl(100)", "rev-vdW-DF2": 1.73, "r²SCAN+rVV10": 1.65, "optB88-vdW": 1.86, "RPBE": 1.58}, {"member": "RuAl(110)", "rev-vdW-DF2": 1.98, "r²SCAN+rVV10": 2.21, "optB88-vdW": 2.0, "RPBE": 2.2}, {"member": "W(110)", "rev-vdW-DF2": 2.21, "r²SCAN+rVV10": 2.44, "optB88-vdW": 2.24, "RPBE": 2.43}, {"member": "γ-TiAl(110)", "rev-vdW-DF2": 2.49, "r²SCAN+rVV10": 2.75, "optB88-vdW": 2.52, "RPBE": 2.36}, {"member": "η₂-CuAl(001)", "rev-vdW-DF2": 1.55, "r²SCAN+rVV10": 1.62, "optB88-vdW": 1.66, "RPBE": 1.46}, {"member": "θ-CuAl₂(001)", "rev-vdW-DF2": 1.22, "r²SCAN+rVV10": 1.24, "optB88-vdW": 1.32, "RPBE": 1.0}, {"member": "θ-CuAl₂(101)", "rev-vdW-DF2": 1.52, "r²SCAN+rVV10": 1.74, "optB88-vdW": 1.57, "RPBE": 1.59}]}, {"quantity": "the barrier, as the rise from the reactants to the highest of them, the top and the products, in eV"}]}